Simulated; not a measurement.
{"formula": "RbCdNpTe3", "space_group": "P2_1/m", "property": "Bader charges", "method": {"name": "r²SCAN+rVV10, with Bader's analysis of the density", "program": "our DFT code", "known_error": "In our tests on over 100 crystals, our DFT code's and VASP's mean charges of an element differed by 0.01 e in the median, and by about 0.3 e at most, in perchlorates, where our DFT code's match a calculation with all the electrons."}, "notes": ["Sites are numbered by element in the order of the structure's list, and are given only where an element's atoms differ by 0.05 e or more.", "A Bader charge is not an oxidation state: in a salt it's usually smaller, and in an alloy it also counts how the atoms share the space.", "Our own script averages the atoms' charges, and gives any maximum of the density on a bond between two like atoms of a non-metal or metalloid to those atoms.", "The values leave out spin–orbit coupling.", "The remaining notes are on the crystal's structure and ground state.", "A partly filled 5f shell has several states in r²SCAN, and a calculation can end in one that is up to 0.1 eV per atom above the lowest, with another gap and another ranking of the magnetic orders.", "The ground state's moments on neptunium are the spins alone, without the orbital moments that spin–orbit coupling brings. The real moments on neptunium, and their order, may be quite different, or they may vanish.", "The ground state's two gaps alone don't show whether spin–orbit coupling has inverted the bands.", "With moments on an open 5f shell, the gap in r²SCAN+rVV10 was typically one to two thirds of HSE06's in our tests, both without spin–orbit coupling, which may narrow them.", "With spin–orbit coupling a gap in r²SCAN+rVV10 is usually too narrow, unless the bands are inverted, so it needn't be nearer the real one than the gap without.", "r²SCAN+rVV10 can choose the wrong magnetic order, or give one to a crystal that really has none."], "caution": "The crystal's structure or ground state is in some doubt; see the notes after the results.", "values": {"mean_charges_e": {"Rb": 0.8, "Cd": 0.5, "Np": 1.66, "Te": -0.99}, "charges_of_unlike_sites_e": {"Te1": -1.0, "Te2": -1.18, "Te3": -0.8}, "mean_basin_volumes_Å3": {"Rb": 29.7, "Cd": 22.4, "Np": 23.9, "Te": 48.2}}, "structure": {"cell": {"a": 9.668, "b": 4.588, "c": 10.7, "beta": 106.95}, "sites": [["Rb", "2e", 0.2142, 0.25, 0.2476], ["Cd", "2e", 0.0843, 0.25, 0.6109], ["Np", "2e", 0.6763, 0.25, 0.1375], ["Te", "2e", 0.0996, 0.25, 0.8744], ["Te", "2e", 0.5363, 0.25, 0.8356], ["Te", "2e", 0.7763, 0.25, 0.4616]], "relaxed_in": "r²SCAN+rVV10", "starting_structure": "a calculated one from the Alexandria database"}, "ground_state": {"method": "r²SCAN+rVV10", "program": "our DFT code", "energy_above_hull_meV_per_atom": 22, "magnetic_order": "ferromagnetic", "kind_of_order_is_decided_in_this_method": false}, "notes_on_the_results": {"notes": ["The basins leave out 3% of the cell, where the density is under 0.001 electrons per bohr³.", "The remaining notes are on the crystal's structure and ground state.", "The magnetic order is undecided, since the lowest states are too close to rank with confidence.", "The gap depends on the order: in r²SCAN+rVV10 and on the same k-points, another state, with opposed spins and no net moment, has a gap that is 0.11 eV wider."]}, "run_times": {"this_property": ["Our DFT code, r²SCAN+rVV10 single point with Bader charges (12 atoms, 84 k-points, spin-polarised): 3.0 min on 16 vCPUs (Intel Xeon)."]}}